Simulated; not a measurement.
{"formula": "WRu3Ga2", "space_group": "P4/mmm", "property": "electric field gradients and quadrupole couplings", "method": {"name": "r²SCAN", "program": "dft", "known_error": "In our tests on 74 crystals, 83 quadrupole couplings of various elements lay typically 10% from the measured ones, and within 25% four times in five, though small ones can be far off."}, "notes": ["The gradients are for atoms at rest. Vzz is the tensor's principal value of largest size. A coupling is the size of eQVzz/h, for the isotope's tabulated quadrupole moment Q (Stone, IAEA, INDC(NDS)-0833, 2021). A site's number counts its element's sites in the structure's order.", "Spin–orbit coupling is left out, which can move the gradients at and beside W. In our tests it moved some heavy elements' by next to nothing, and Bi's in Bi₂Se₃ by over half.", "We haven't compared a gradient at W with measurement, so the known error doesn't cover it."], "caution": "Some of these results are doubtful; see the notes after them.", "structure": {"cell": {"a": 3.032, "c": 9.106}, "sites": [["W", "1a", 0, 0, 0], ["Ru", "1d", 0.5, 0.5, 0.5], ["Ru", "2h", 0.5, 0.5, 0.1703], ["Ga", "2g", 0, 0, 0.3432]], "relaxed_in": "r²SCAN", "starting_structure": "a calculated one from the Alexandria database"}, "values": {"sites": {"W": {"Vzz_1e21_V_per_m2": 15.5, "asymmetry": 0.0}, "Ru1": {"Vzz_1e21_V_per_m2": null}, "Ru2": {"Vzz_1e21_V_per_m2": -3.66, "asymmetry": 0.0, "isotope": "101Ru", "quadrupole_coupling_size_MHz": 40.7, "highest_NQR_line_MHz": 12.2}, "Ga": {"Vzz_1e21_V_per_m2": -0.44, "asymmetry": 0.0, "Vzz_axis": "along c (towards a neighbouring Ga)", "isotope": "69Ga", "quadrupole_coupling_size_MHz": 1.82, "highest_NQR_line_MHz": 0.912}}}, "ground_state": {"method": "r²SCAN", "program": "dft", "energy_above_hull_meV_per_atom": 39, "magnetic_order": "none"}, "notes_on_the_results": {"notes": ["In 10²¹ V/m², Vzz comes out as −0.1 (asymmetry 0.00) at Ru1. That isn't given as a value, since it changes much with the k-points.", "By Löwdin's projections, Ga's p orbital along the axis of Vzz holds 0.78 electrons, and the two across it 0.73 each on average. These counts move charge from anions to cations, so they compare only between sites with like neighbours, and to about 0.03 electron. In our tests an imbalance of under 0.2 electron followed the gradient poorly.", "At W and Ru2, a coarser mesh of k-points may change the gradient by up to a quarter, or by 0.04 × 10²¹ V/m² where it is small."]}, "run_times": {"this_property": ["r²SCAN single point with electric field gradients (6 atoms, 4,704 k-points): 11 s on 16 vCPUs (AMD EPYC).", "r²SCAN single point with electric field gradients (6 atoms, 2,250 k-points): 24 s on 4 vCPUs (Intel Xeon).", "r²SCAN single point (6 atoms, 1,024 k-points): 14 s on 4 vCPUs (AMD EPYC).", "Together these used 5.5 vCPU-minutes."]}}